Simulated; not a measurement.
{"formula": "Nb4Cr2Al3C3", "space_group": "C2/c", "property": "altermagnetism and spin splitting", "method": {"name": "r²SCAN", "program": "dft", "known_error": "Its classing of a given order agreed with a second analysis for all 137 antiferromagnets in our tests, so it is as sure as the calculated order and structure."}, "notes": ["The remaining notes are on the crystal's structure and ground state.", "r²SCAN puts the magnetic metals Cr, Fe and Co too low in energy beside many of their compounds, so one that has been made can seem unstable, most of all where that element is among its competing phases.", "r²SCAN can give a metal moments that are too large, or that the real one lacks, and can choose the wrong order."], "caution": "The crystal's structure or ground state is in some doubt; see the notes after the results.", "values": {"is_altermagnet": false, "largest_spin_moment_within_a_sphere_μB": 1.83, "best_other_order_less_best_altermagnet_meV_per_magnetic_atom": -121}, "structure": {"cell": {"a": 9.176, "b": 5.28, "c": 13.798, "beta": 102.78}, "sites": [["Nb", "8f", 0.1137, 0.0852, 0.091], ["Nb", "8f", 0.2201, 0.0833, 0.409], ["Cr", "8f", 0.0541, 0.4168, 0.9159], ["Al", "4e", 0, 0.8901, 0.25], ["Al", "8f", 0.152, 0.4325, 0.2499], ["C", "4c", 0.25, 0.25, 0], ["C", "8f", 0.0814, 0.2556, 0.5001]], "relaxed_in": "r²SCAN", "starting_structure": "a calculated one from the Open Quantum Materials Database"}, "ground_state": {"method": "r²SCAN", "program": "dft", "energy_above_hull_meV_per_atom": 115, "magnetic_order": "antiferromagnetic"}, "notes_on_the_results": {"notes": ["In the calculated order, spins are opposed in all of the Cr–Cr pairs at 2.86 Å. The real crystal's pattern can be another.", "It isn't an altermagnet, since a translation takes one spin's atoms to the other's, which makes the two spins' bands the same at every k-point. Of the orders that were searched, the best altermagnet lies 121 meV per Cr higher. That compares the best order of each sort on the structure and k-points of the search's rougher runs, and so leaves out what each gains by relaxing.", "The remaining notes are on the crystal's structure and ground state.", "In its magnetic order, a distortion shifts atoms by up to 0.01 Å, which is averaged out in the structure that is given."]}}